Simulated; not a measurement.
{"formula": "Sr2CoNbO6", "space_group": "Fm-3m", "property": "large polarons", "method": {"name": "r²SCAN+U (U = 2.3 eV on Co), by Fröhlich's model and Feynman's solution of it, from the band masses, the Born charges and the vibrations at Γ", "program": "dft", "known_error": "In our tests on six simple semiconductors and halides, the electrons' coupling lay within 20% of the value that follows from measurements in five (listed by Devreese, arXiv:cond-mat/0004497) and was half of it in CuCl (whose measured phonon we took from memory), and holes, edges of d or f bands and compounds of Pb, Bi or Po weren't tested."}, "notes": ["Masses are in electron masses, at the polar phonons' energy from each band edge, and α is the Fröhlich coupling. The model leaves out short-range forces, which can trap a carrier whatever its α.", "The remaining notes are on the crystal's structure and ground state.", "In a compound of low-spin Fe, Co or Ni without moments, the gap in r²SCAN+U can be too wide as well as too narrow."], "values": {"electron_frohlich_coupling": 1.92, "electron_polaron_binding_meV": 143, "electron_polaron_mass_m_e": null, "hole_frohlich_coupling": 3.9, "hole_polaron_binding_meV": 301, "hole_polaron_mass_m_e": null, "mean_longitudinal_polar_phonon_meV": 73}, "structure": {"cell": {"a": 7.771}, "sites": [["Sr", "8c", 0.25, 0.25, 0.25], ["Co", "4a", 0, 0, 0], ["Nb", "4b", 0.5, 0.5, 0.5], ["O", "24e", 0.2462, 0, 0]], "relaxed_in": "r²SCAN+U (U = 2.3 eV on Co)", "starting_structure": "a calculated one from the Alexandria database"}, "ground_state": {"method": "r²SCAN+U", "program": "dft", "energy_above_hull_meV_per_atom": 0, "magnetic_order": "none"}, "notes_on_the_results": {"notes": ["ε∞ is 5.67 and ε₀ is 21.7, and 1/ε∞ − 1/ε₀, as a mean over directions, is 0.130. The longitudinal polar modes that screen most lie between 22 and 97 meV. One mean stands for them only roughly.", "Electrons, at Γ: the conductivity mass is 0.65, and α uses ⟨√m⟩² = 1.1, over 2 bands. Summed over the polar modes, α is 1.92, and with a mean phonon of 73 meV the length √(ħ/2mω) is 6.9 Å. The polaron is bound by 143 meV, and its mass is 0.94. The bands' mixing, which is left out, would make the polaron heavier. By direction and band, the masses run from about 0.28 to 160 or more, so one mass stands for them only roughly. The conductivity mass and the polaron's mass are unsure, since they depend on how the band is interpolated and averaged between the calculated directions. The band is no ellipsoid, and by a rough estimate its warping could change the polaron's mass by over a fifth. So the polaron's mass counts as no value. At 0.81 Å⁻¹ from this edge the band is still within 0.01 eV of it, so these carriers' values are rough.", "Holes, at X: the conductivity mass is 4.3, and α uses ⟨√m⟩² = 4.5, over 2 bands. Summed over the polar modes, α is 3.90, and with a mean phonon of 73 meV the length √(ħ/2mω) is 3.4 Å. The polaron is bound by 301 meV, and its mass is 15. With the band's anisotropy, the coupling adds to the polaron's mass, to first order, as α = 5.35 would in a round band. The bands' mixing, which is left out, would make the polaron heavier. By direction and band, the masses run from about 2.0 to 44 or more, so one mass stands for them only roughly. So heavy a carrier, with so short a length, may really be a small polaron, which this model doesn't describe. Many carriers would lie further from the edge than the band was followed, so the conductivity mass and the polaron's mass are rough. The band is no ellipsoid, and by a rough estimate its warping could change the polaron's mass by over a fifth. So the polaron's mass counts as no value. Another valley at Γ, 0.09 eV further from the gap, is left out. By another interpolation of the bands, summed over the whole zone with any other valleys, the conductivity mass is about 3.9 instead.", "Each band within 0.12 eV of an edge is calculated out to 0.4 Å⁻¹ from it, and interpolated smoothly between the calculated directions. The conductivity mass is from the carriers' mean squared speed in those bands, by Boltzmann's weights. Their kT is set to two fifths of the phonons' energy, so that a parabolic band's current would be carried at that energy.", "For the coupling and the range of masses, a band is taken as a parabola in each direction, which understates α and the polaron's mass where it flattens further out. Where it doesn't reach the phonons' energy, the parabola is fitted where it comes nearest to that, and is rough. In the coupling, a split-off band counts by its Boltzmann factor at 300 K, or is left out if it's over 0.04 eV away and flat in some direction. A polaron's mass is the conductivity mass times the factor that Feynman's whole solution gives for the ellipsoid that best fits its band."]}, "run_times": {"this_property": ["r²SCAN+U DFPT Γ-point phonons, permittivity and Born charges with their ground state (10 atoms, 5×5×5 k-mesh, further k-points of its own for the field's response): 29 s on 16 vCPUs (AMD EPYC).", "r²SCAN+U single point with band energies, 4 runs (10 atoms, 7×7×7 k-mesh): from 6 s (bands at 2 k-points) to 11 s (bands at 56 k-points) on 4 vCPUs (AMD EPYC), summing to 35 s.", "r²SCAN+U single point with band energies (10 atoms, 7×7×7 k-mesh, bands at 169 k-points): 35 s on 4 vCPUs (Intel Xeon).", "Together these used 12 vCPU-minutes."]}}